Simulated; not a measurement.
{"fragment": "CHCHCHCHCHCH", "formula": "C6H6", "face": "Cu(111)", "about": "Part of a network of reactions for the thermal atomic layer deposition of Cu on itself. The slab was cut from the crystal at rev-vdW-DF2's lattice (a = 3.608 Å), and is 6.2 Å thick, with its lowest 50% of atoms held. In rev-vdW-DF2's tests of this slab with Cl, CO and an adatom, a finer k-mesh than the energies' moved an energy of adsorption by up to 0.02 eV (1.4%), a wider cell (where the site was the same) by 0.03 eV (2.2%), and more held layers by 0.04 eV (3.0%), where the percentages are of those energies' mean size.", "method": "Plane-wave PAW DFT. rev-vdW-DF2 made the structures and vibrations, from starts that learned potentials proposed, and r²SCAN+rVV10, optB88-vdW and RPBE are single points on those structures. optB88-vdW is close kin to rev-vdW-DF2, so their agreement shows little, and RPBE has no dispersion, so it binds large fragments too weakly. A star marks what is adsorbed. Each fragment is alone in its cell on a clean face, where a film that grows is crowded and rough. Energies are electronic, with no zero-point energy unless they say so. The slab is Cu64, with its lowest 32 atoms held, in a cell of 0.90 nm² by 22.5 Å, with a dipole correction. Its k-mesh is 2×2 shifted for structures and 4×4 shifted for energies, which are extrapolated from a Gaussian smearing of 0.2 eV. Each energy had a search for lower electronic states. rev-vdW-DF2's also tested for a magnet, and the other methods have spin only where it found one. Free molecules and solids were relaxed in rev-vdW-DF2 too, in cells and meshes of their own, and each method has one cutoff for them and the slab. Atoms count as bonded within 1.22 times the sum of their covalent radii plus 0.1 Å, and hollows of different stacking aren't told apart. Wavenumbers are with the slab held still, so by the reduced mass the stretch of a bond to one of its atoms is too low, by up to about half where that atom is much the lighter.", "search": "The learned potential PET-MAD relaxed 112 starts, which were made by docking it at random sites. It then tried 96 changes to the lowest. Another learned potential relaxed 144 more starts. DFT relaxed 3 of the proposed structures.", "known_errors": ["Against 9 binding energies of H, O and small molecules on Ru, Rh and Ir, derived from measurements, the mean absolute error was 0.33 eV (29% of the mean size) in rev-vdW-DF2, 0.49 (43%) in r²SCAN+rVV10, 0.33 (29%) in optB88-vdW and 0.29 (25%) in RPBE. In rev-vdW-DF2, all of them were too strong. RPBE's error is mostly that of NH₃ and two alkanes, which it binds too weakly or not at all. In rev-vdW-DF2, 7 differences between them of over 0.2 eV (0.61 on average) were 25% off, and 100% had the right sign. So rev-vdW-DF2 missed our pass mark (0.2 eV and 25%, with differences under 50% off and 85% right in sign). Trends between faces are barely tested. No measured case had a halogen, a precursor or a large ligand, or was on Mo or a compound.", "A random 75 early fragments were searched again, about three times as hard and from another seed. In rev-vdW-DF2 that found a state over 0.1 eV lower (3% of a mean formation energy) in 6 of them, by at most 0.8 eV. The larger ones among them had had about 50 to 65 starts on PET-MAD, where later ones have 112."], "first_starts_that_became_something_else_on_PET-MAD": {"C6H6*": 16, "[CH]1[CH][CH]2[CH][CH]2[CH]1*": 2, "cyclo[CH(CHCHCH)CHCH]*": 1, "cyclo[CH(CHCH)CHCHCH]*": 1, "others": 1}, "formation_energy_eV": {"reaction": "6 CH4(g) → CHCHCHCHCHCH* + 9 H2(g)", "rev-vdW-DF2": 7.75, "r²SCAN+rVV10": 8.02, "optB88-vdW": 7.8, "RPBE": 10.0, "range": "2.25 eV, 27% of their mean size (0.27 eV without RPBE)", "signs": "agree"}, "in_rev-vdW-DF2": {"bonded": "C to 3 Cu (×2); C to 1 Cu (×4)", "bonds_to_the_slab_Å": {"C1–Cu(s)": [1.97, 2.16, 2.35], "C3–Cu(s)": [2.25], "C5–Cu(s)": [2.16], "C7–Cu(s)": [2.18], "C9–Cu(s)": [2.23], "C11–Cu(s)": [1.98, 2.15, 2.31]}, "own_bonds_Å": {"C1–C3": 1.4, "C3–C5": 1.46, "C5–C7": 1.42, "C7–C9": 1.46, "C9–C11": 1.4}, "bader_charge_e": -0.92, "bader_charges_e": {"C1": -0.36, "C3": -0.08, "C5": -0.11, "C7": -0.11, "C9": -0.08, "C11": -0.37}, "work_function_eV": {"clean": 5.02, "with_it": 4.12}, "d_band_centre_of_the_bonded_atoms_when_clean_eV": -2.44, "largest_move_of_a_slab_atom_Å": 0.14, "wavenumbers_cm-1": "107 124 189 237 249 278 280 341 358 415 429 601 683 711 722 833 842 875 900 949 990 1102 1119 1190 1233 1249 1269 1385 1398 1427 2877 2892 2977 2979 3012 3020", "poses_and_their_eV_above_it_on_the_structures_mesh": [["C to 3 Cu (×2); C to 1 Cu (×4)", 0.0], ["C to 3 Cu; C to 1 Cu (×3); C to 2 Cu", 0.11], ["C to 3 Cu (×2); C to 1 Cu (×3)", 0.2]], "structure_Å": "C1 0.00 0.00 1.60; H2 -0.05 0.99 2.11; C3 -0.84 -0.94 2.20; H4 -1.58 -0.61 2.95; C5 -0.75 -2.38 2.04; H6 -1.64 -2.97 2.30; C7 0.49 -3.08 2.05; H8 1.37 -2.49 2.32; C9 0.58 -4.52 2.18; H10 1.32 -4.86 2.92; C11 -0.27 -5.45 1.58; H12 -0.23 -6.44 2.08; Cu(s) 1.19 -0.45 0.10; Cu(s) -0.15 1.72 0.01; Cu(s) -1.47 -0.47 0.09; Cu(s) -0.15 -2.71 -0.01; Cu(s) 1.19 -4.94 0.08; Cu(s) -1.49 -4.96 0.10; Cu(s) -0.14 -7.14 0.00"}, "run_times": ["a search for a fragment's poses with the learned potential PET-MAD (76 atoms): 888 s on 16 vCPUs (Intel Xeon).", "relaxations with a learned potential, and not DFT (76 atoms): 28 s on one shared H100.", "rev-vdW-DF2 relaxation of a slab, 4 runs (64 to 76 atoms): 33 to 240 s each on 16 vCPUs (AMD EPYC, Intel Xeon).", "rev-vdW-DF2 single point on a slab, with a search for lower electronic states, 3 runs (64 to 76 atoms): 61 to 339 s each on 16 vCPUs (AMD EPYC, Intel Xeon).", "r²SCAN+rVV10 single point on a slab, with a search for lower electronic states, 2 runs (64 to 76 atoms): 156 to 487 s each on 16 vCPUs (AMD EPYC, Intel Xeon).", "optB88-vdW single point on a slab, with a search for lower electronic states, 2 runs (64 to 76 atoms): 51 to 154 s each on 16 vCPUs (AMD EPYC, Intel Xeon).", "RPBE single point on a slab, with a search for lower electronic states, 2 runs (64 to 76 atoms): 42 to 48 s each on 16 vCPUs (AMD EPYC).", "rev-vdW-DF2 force constants of an adsorbate by finite differences in the DFT code, 2 runs (76 atoms): 514 to 1,307 s each on 16 vCPUs (AMD EPYC, Intel Xeon)."]}